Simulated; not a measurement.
{"formula": "Bi4SnTe7", "space_group": "P-3m1", "property": "electronic permittivity and Born charges", "method": {"name": "HSE06 perturbation theory, with the ions held, on the structure from r²SCAN+rVV10", "program": "dft", "known_error": "In our tests of HSE06 on 19 crystals without moments, the electronic permittivity was typically 2% from the measured one, and at worst 35% too low."}, "notes": ["Those differ slightly, which adds to the error of any difference between the runs, and can by itself fail a check.", "The structure's stability wasn't tested in HSE06.", "The remaining notes are on the crystal's structure and ground state.", "Without spin–orbit coupling, the gap in r²SCAN+rVV10 of a compound of Pb, Bi or Po can be far wider than the real one, as it is in PbTe and Bi₂Te₃.", "With spin–orbit coupling a gap in r²SCAN+rVV10 is usually too narrow, so it needn't be nearer the real one than the gap without."], "caution": "Some of these results are doubtful; see the notes after them.", "structure": {"cell": {"a": 4.407, "c": 24.574}, "sites": [["Bi", "2d", "1/3", "2/3", 0.159], ["Bi", "2d", "1/3", "2/3", 0.4172], ["Sn", "1a", 0, 0, 0], ["Te", "1b", 0, 0, 0.5], ["Te", "2c", 0, 0, 0.2281], ["Te", "2d", "1/3", "2/3", 0.6523], ["Te", "2d", "1/3", "2/3", 0.9246]], "relaxed_in": "r²SCAN+rVV10", "starting_structure": "a calculated one from the Materials Project"}, "values": {"electronic_permittivity": null, "refractive_index": null, "principal_refractive_indices": null, "birefringence": null, "reflectance_below_the_gap": null, "electronic_polarisability_Å3_per_formula_unit": null, "electronic_permittivity_tensor": null, "born_charges_e": null}, "ground_state": {"method": "r²SCAN+rVV10", "program": "dft", "energy_above_hull_meV_per_atom": 1, "magnetic_order": "none"}, "notes_on_the_results": {"notes": ["The numbers that follow are only as calculated, and are too unsure to count as results. The response to a field didn't converge with the k-points of our usual mesh, and no finer one was run.", "Electronic permittivity ε∞, with the ions held: 24.88 in the plane of a and b and 18.21 along c, with a mean of 22.66. Well below the gap and above the vibrations, the mean gives a refractive index of 4.760, and the birefringence is 0.720, with the lower index for a field along c.", "Born charges in e, as means over directions, with their range over an element's sites: Bi +6.26 to +6.59, Sn +5.61, Te −5.78 to −3.37.", "Where the gap without exact exchange is narrow or closed, as it is here, HSE06's electronic permittivity can be far off.", "Spin–orbit coupling closes the gap in r²SCAN+rVV10, so these values, which leave it out, may be far off."]}, "run_times": {"this_property": ["HSE06 single point (12 atoms, 25 k-points): 22 s on 16 vCPUs (AMD EPYC).", "HSE06 DFPT permittivity and Born charges with their ground state (12 atoms, 25 k-points): 7.6 min on 32 vCPUs (AMD EPYC).", "r²SCAN DFPT permittivity and Born charges with their ground state (12 atoms, 25 k-points): 69 s on 16 vCPUs (AMD EPYC).", "r²SCAN DFPT permittivity and Born charges with their ground state (12 atoms, 144 k-points, 288-point k-mesh for the density and further k-points of its own for the field's response): 96 s on 16 vCPUs (AMD EPYC).", "Together these used 4.9 vCPU-hours."]}}